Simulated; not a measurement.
{"material": "Ge/Si₀.₄₆₈₇₅Ge₀.₅Sn₀.₀₃₁₂₅ on Ge(001)", "family": "junctions of silicon, germanium and tin", "design": {"substrate": "Ge", "face": "001", "first": "Ge", "second": "Si0.46875Ge0.5Sn0.03125"}, "junction": "Ge/Si₀.₄₆₈₇₅Ge₀.₅Sn₀.₀₃₁₂₅ on Ge(001)", "substrate": "Ge", "face": "001", "method": "VASP. Each layer is strained to the substrate's lattice and relaxed in r²SCAN+rVV10. Its band edges are HSE06's, plus the shift that spin–orbit coupling gives the valence edge in r²SCAN. A superlattice of the two, relaxed in r²SCAN, lines them up. An alloy's conduction edge is the centre of its lowest unfolded valley. Its valence edge comes from the centre of its cell's three top levels, split again by the standard three-band formula, with its parents' calculated splitting under this strain and the cell's own strength of spin–orbit coupling.", "check_against_measurements": {"summary": "Against 19 measured junctions on (001), the barrier for holes missed by 0.10 eV on average, which passed narrowly. Most were measured by only one laboratory each, 17 have pure silicon as one side, and only three differ in tin, by up to 10%. The four barriers for electrons all join silicon to alloys with at most 35% germanium, so those in germanium-rich or tin alloys are unchecked, as are junctions of germanium with its tin alloys, the (110) face and the gaps.", "properties": {"barrier for holes": {"bar": "met", "least_change_taken_as_resolved": "0.2 eV"}, "barrier for electrons": {"bar": "missed, with only four measured junctions against the six needed, though those were 0.05 eV off on average", "least_change_taken_as_resolved": "0.2 eV"}}}, "limits": "The atoms are at rest and the interfaces abrupt. Each layer is taken as coherent and uniform, whether or not it could be grown so. This method's gaps are mostly too small, by up to about 0.3 eV in cubic III–V compounds, 0.5 in cubic II–VI ones and 0.9 in ZnO, so it can close a narrow gap that is really open. Against the centre of the top levels in cells of 256 atoms, in r²SCAN without spin–orbit coupling, an alloy's valence edge was mostly within 0.04 eV, but up to 0.12 too low in alloys of very unlike anions, whose highest, partly localised level lay up to 0.18 above it. The small cell also mixes the valleys, so the conduction edge can lie 0.3 eV above the cell's lowest level, and is then uncertain by about 0.1.", "definition": "A barrier is the step in energy that a carrier meets in passing from the first layer into the second, as the mean of the superlattice's two interfaces. For electrons it is the second layer's conduction edge less the first's, and for holes the first layer's valence edge less the second's.", "barriers_eV": {"HSE06": {"electrons": -0.249, "holes": 0.188}, "HSE06 with spin–orbit coupling": {"electrons": -0.249, "holes": 0.252}}, "alignment_as_calculated": "of type II, with electrons in the second layer and holes in the first, whose edges lie 0.47 eV apart", "first_layer": {"material": "Ge", "cell": "four atoms", "unstrained_a_by_Vegards_law_A": 5.65, "mean_strain_in_plane_percent": 0.0, "strain_along_growth_axis_percent": 0.0, "mean_tensile_stress_in_plane_GPa": -0.0, "mean_bond_lengths_A": {"Ge–Ge": 2.447}, "band_gap_eV": {"HSE06": 0.812, "HSE06 with spin–orbit coupling": 0.716}, "HSE06_valleys_above_conduction_edge_eV": {"L": [-0.0, -0.0, 0.0, 0.0], "Γ": [0.09], "Δ": [0.24, 0.24, 0.24], "X": [0.44, 0.44, 0.44]}, "r2SCAN_splitting_of_top_two_valence_bands_eV": 0.0, "structure_before_relaxing": {"cell_A": [[3.995, 0.0, 0.0], [0.0, 3.995, 0.0], [0.0, 0.0, 5.65]], "symbols": ["Ge", "Ge", "Ge", "Ge"], "positions_A": [[0.0, 0.0, 0.706], [1.998, 0.0, 2.119], [1.998, 1.998, 3.531], [0.0, 1.998, 4.944]]}, "structure_after_relaxing": {"cell_A": [[3.995, 0.0, 0.0], [0.0, 3.995, 0.0], [0.0, 0.0, 5.65]], "symbols": ["Ge", "Ge", "Ge", "Ge"], "positions_A": [[0.0, 0.0, 0.706], [1.998, 0.0, 2.119], [1.998, 1.998, 3.531], [0.0, 1.998, 4.944]]}}, "second_layer": {"material": "Si0.46875Ge0.5Sn0.03125", "cell": "one special quasirandom structure of 32 atoms", "unstrained_a_by_Vegards_law_A": 5.575, "mean_strain_in_plane_percent": 1.35, "strain_along_growth_axis_percent": -1.2, "mean_tensile_stress_in_plane_GPa": 2.3, "mean_bond_lengths_A": {"Ge–Ge": 2.457, "Ge–Sn": 2.576, "Si–Ge": 2.416, "Si–Si": 2.38, "Si–Sn": 2.535}, "band_gap_eV": {"HSE06": 0.75, "HSE06 with spin–orbit coupling": 0.718}, "HSE06_valleys_above_conduction_edge_eV": {"Δ": [0.27, 0.27, 0.0], "X": [0.36, 0.36, 0.13], "L": [0.4, 0.43, 0.42, 0.41], "Γ": [1.19]}, "splitting_of_top_two_valence_bands_from_its_parents_under_this_strain_eV": 0.14, "small_cells_own_highest_level_above_the_valence_edge_eV": -0.013, "structure_before_relaxing": {"cell_A": [[7.99, 0.0, 0.0], [0.0, 7.99, 0.0], [0.0, 0.0, 11.011]], "symbols": ["Ge", "Ge", "Si", "Si", "Si", "Si", "Si", "Si", "Ge", "Si", "Ge", "Si", "Si", "Ge", "Ge", "Si", "Ge", "Si", "Sn", "Ge", "Si", "Ge", "Si", "Ge", "Ge", "Ge", "Ge", "Ge", "Si", "Si", "Ge", "Ge"], "positions_A": [[0.0, 0.0, 0.688], [1.998, 0.0, 2.065], [1.998, 1.998, 3.441], [0.0, 1.998, 4.817], [0.0, 0.0, 6.194], [1.998, 0.0, 7.57], [1.998, 1.998, 8.946], [0.0, 1.998, 10.323], [0.0, 3.995, 0.688], [1.998, 3.995, 2.065], [1.998, 5.993, 3.441], [0.0, 5.993, 4.817], [0.0, 3.995, 6.194], [1.998, 3.995, 7.57], [1.998, 5.993, 8.946], [0.0, 5.993, 10.323], [3.995, 0.0, 0.688], [5.993, 0.0, 2.065], [5.993, 1.998, 3.441], [3.995, 1.998, 4.817], [3.995, 0.0, 6.194], [5.993, 0.0, 7.57], [5.993, 1.998, 8.946], [3.995, 1.998, 10.323], [3.995, 3.995, 0.688], [5.993, 3.995, 2.065], [5.993, 5.993, 3.441], [3.995, 5.993, 4.817], [3.995, 3.995, 6.194], [5.993, 3.995, 7.57], [5.993, 5.993, 8.946], [3.995, 5.993, 10.323]]}, "structure_after_relaxing": {"cell_A": [[7.99, 0.0, 0.0], [0.0, 7.99, 0.0], [0.0, 0.0, 11.016]], "symbols": ["Ge", "Ge", "Si", "Si", "Si", "Si", "Si", "Si", "Ge", "Si", "Ge", "Si", "Si", "Ge", "Ge", "Si", "Ge", "Si", "Sn", "Ge", "Si", "Ge", "Si", "Ge", "Ge", "Ge", "Ge", "Ge", "Si", "Si", "Ge", "Ge"], "positions_A": [[-0.012, -0.008, 0.628], [1.979, 0.028, 2.095], [1.966, 2.028, 3.472], [0.113, 2.002, 4.916], [0.051, -0.0, 6.199], [1.985, 0.012, 7.574], [1.969, 1.97, 8.929], [0.0, 1.996, 10.271], [0.049, 3.997, 0.631], [1.98, 3.969, 2.095], [1.968, 5.963, 3.469], [0.005, 5.994, 4.872], [-0.007, 3.998, 6.201], [1.984, 3.985, 7.577], [1.965, 6.025, 8.925], [0.02, 5.99, 10.297], [4.005, -0.008, 0.688], [6.007, -0.086, 1.995], [6.018, 1.971, 3.465], [3.88, 2.002, 4.914], [3.95, 0.002, 6.25], [6.009, 0.032, 7.547], [6.023, 2.026, 8.927], [3.996, 1.996, 10.274], [3.945, 3.997, 0.689], [6.007, 4.079, 1.996], [6.025, 6.022, 3.464], [3.994, 5.993, 4.877], [4.005, 3.996, 6.252], [6.008, 3.963, 7.548], [6.022, 5.961, 8.926], [3.972, 5.99, 10.298]]}}, "superlattice_before_relaxing": {"cell_A": [[7.99, 0.0, 0.0], [0.0, 7.99, 0.0], [0.0, 0.0, 33.474]], "symbols": ["Ge", "Ge", "Ge", "Ge", "Ge", "Ge", "Ge", "Ge", "Ge", "Ge", "Ge", "Ge", "Ge", "Ge", "Ge", "Ge", "Ge", "Ge", "Ge", "Ge", "Ge", "Ge", "Ge", "Ge", "Ge", "Ge", "Ge", "Ge", "Ge", "Ge", "Ge", "Ge", "Ge", "Ge", "Ge", "Ge", "Ge", "Ge", "Ge", "Ge", "Ge", "Ge", "Ge", "Ge", "Ge", "Ge", "Ge", "Ge", "Ge", "Ge", "Si", "Si", "Si", "Si", "Si", "Si", "Ge", "Si", "Ge", "Si", "Si", "Ge", "Ge", "Si", "Ge", "Si", "Sn", "Ge", "Si", "Ge", "Si", "Ge", "Ge", "Ge", "Ge", "Ge", "Si", "Si", "Ge", "Ge", "Ge", "Ge", "Si", "Si", "Ge", "Si", "Ge", "Si", "Ge", "Si", "Sn", "Ge", "Ge", "Ge", "Ge", "Ge"], "positions_A": [[7.99, 7.99, 0.706], [1.998, 7.99, 2.119], [1.998, 1.998, 3.531], [7.99, 1.998, 4.944], [7.99, 7.99, 6.356], [1.998, 7.99, 7.769], [1.998, 1.998, 9.181], [7.99, 1.998, 10.594], [7.99, 7.99, 12.006], [1.998, 7.99, 13.419], [1.998, 1.998, 14.831], [7.99, 1.998, 16.244], [7.99, 3.995, 0.706], [1.998, 3.995, 2.119], [1.998, 5.993, 3.531], [7.99, 5.993, 4.944], [7.99, 3.995, 6.356], [1.998, 3.995, 7.769], [1.998, 5.993, 9.181], [7.99, 5.993, 10.594], [7.99, 3.995, 12.006], [1.998, 3.995, 13.419], [1.998, 5.993, 14.831], [7.99, 5.993, 16.244], [3.995, 7.99, 0.706], [5.993, 7.99, 2.119], [5.993, 1.998, 3.531], [3.995, 1.998, 4.944], [3.995, 7.99, 6.356], [5.993, 7.99, 7.769], [5.993, 1.998, 9.181], [3.995, 1.998, 10.594], [3.995, 7.99, 12.006], [5.993, 7.99, 13.419], [5.993, 1.998, 14.831], [3.995, 1.998, 16.244], [3.995, 3.995, 0.706], [5.993, 3.995, 2.119], [5.993, 5.993, 3.531], [3.995, 5.993, 4.944], [3.995, 3.995, 6.356], [5.993, 3.995, 7.769], [5.993, 5.993, 9.181], [3.995, 5.993, 10.594], [3.995, 3.995, 12.006], [5.993, 3.995, 13.419], [5.993, 5.993, 14.831], [3.995, 5.993, 16.244], [7.978, 7.983, 17.578], [1.979, 0.028, 19.045], [1.966, 2.028, 20.422], [0.113, 2.002, 21.866], [0.051, 7.99, 23.149], [1.985, 0.012, 24.524], [1.969, 1.97, 25.879], [0.0, 1.996, 27.221], [0.049, 3.997, 17.581], [1.98, 3.969, 19.045], [1.968, 5.963, 20.419], [0.005, 5.994, 21.822], [7.983, 3.998, 23.151], [1.984, 3.985, 24.527], [1.965, 6.025, 25.875], [0.02, 5.99, 27.247], [4.005, 7.983, 17.638], [6.007, 7.904, 18.945], [6.018, 1.971, 20.415], [3.88, 2.002, 21.864], [3.95, 0.002, 23.2], [6.009, 0.032, 24.497], [6.023, 2.026, 25.877], [3.996, 1.996, 27.224], [3.945, 3.997, 17.639], [6.007, 4.079, 18.946], [6.025, 6.022, 20.414], [3.994, 5.993, 21.827], [4.005, 3.996, 23.202], [6.008, 3.963, 24.498], [6.022, 5.961, 25.876], [3.972, 5.99, 27.248], [7.978, 7.983, 28.595], [1.979, 0.028, 30.061], [1.966, 2.028, 31.438], [0.113, 2.002, 32.882], [0.049, 3.997, 28.597], [1.98, 3.969, 30.061], [1.968, 5.963, 31.435], [0.005, 5.994, 32.838], [4.005, 7.983, 28.654], [6.007, 7.904, 29.961], [6.018, 1.971, 31.432], [3.88, 2.002, 32.881], [3.945, 3.997, 28.656], [6.007, 4.079, 29.962], [6.025, 6.022, 31.43], [3.994, 5.993, 32.843]]}, "superlattice_after_relaxing": {"cell_A": [[7.99, 0.0, 0.0], [0.0, 7.99, 0.0], [0.0, 0.0, 33.474]], "symbols": ["Ge", "Ge", "Ge", "Ge", "Ge", "Ge", "Ge", "Ge", "Ge", "Ge", "Ge", "Ge", "Ge", "Ge", "Ge", "Ge", "Ge", "Ge", "Ge", "Ge", "Ge", "Ge", "Ge", "Ge", "Ge", "Ge", "Ge", "Ge", "Ge", "Ge", "Ge", "Ge", "Ge", "Ge", "Ge", "Ge", "Ge", "Ge", "Ge", "Ge", "Ge", "Ge", "Ge", "Ge", "Ge", "Ge", "Ge", "Ge", "Ge", "Ge", "Si", "Si", "Si", "Si", "Si", "Si", "Ge", "Si", "Ge", "Si", "Si", "Ge", "Ge", "Si", "Ge", "Si", "Sn", "Ge", "Si", "Ge", "Si", "Ge", "Ge", "Ge", "Ge", "Ge", "Si", "Si", "Ge", "Ge", "Ge", "Ge", "Si", "Si", "Ge", "Si", "Ge", "Si", "Ge", "Si", "Sn", "Ge", "Ge", "Ge", "Ge", "Ge"], "positions_A": [[8.026, 7.977, 0.704], [1.991, 7.964, 2.168], [1.993, 2.002, 3.539], [7.99, 1.999, 4.954], [7.986, 7.994, 6.368], [2.0, 7.991, 7.77], [1.998, 1.997, 9.182], [7.987, 1.996, 10.59], [7.983, 7.993, 12.004], [1.999, 8.0, 13.395], [2.0, 1.989, 14.831], [7.99, 1.994, 16.241], [8.014, 4.017, 0.706], [1.991, 4.026, 2.159], [1.994, 5.993, 3.589], [7.978, 5.995, 4.967], [7.985, 3.994, 6.368], [2.0, 3.996, 7.77], [1.999, 5.993, 9.183], [7.99, 5.992, 10.595], [7.988, 3.99, 12.003], [1.999, 3.981, 13.406], [1.999, 5.996, 14.778], [8.024, 5.988, 16.204], [3.965, 7.979, 0.743], [6.004, 7.998, 2.104], [6.001, 1.998, 3.53], [3.999, 1.999, 4.942], [4.001, 7.995, 6.361], [5.992, 7.993, 7.777], [5.992, 1.998, 9.183], [3.999, 1.997, 10.59], [4.002, 7.993, 12.0], [5.99, 7.987, 13.429], [5.988, 2.002, 14.836], [3.992, 1.994, 16.255], [3.977, 4.015, 0.745], [6.004, 3.993, 2.116], [6.0, 5.998, 3.523], [4.011, 5.995, 4.956], [4.002, 3.994, 6.361], [5.992, 3.993, 7.777], [5.992, 5.992, 9.184], [3.996, 5.992, 10.595], [3.997, 3.99, 12.0], [5.99, 3.994, 13.416], [5.988, 5.983, 14.84], [3.958, 5.988, 16.218], [7.988, 7.968, 17.632], [1.986, 0.021, 19.081], [1.972, 2.03, 20.439], [0.112, 2.001, 21.868], [0.051, 7.991, 23.151], [1.983, 0.014, 24.523], [1.968, 1.969, 25.871], [-0.0, 1.996, 27.204], [0.048, 4.009, 17.636], [1.987, 3.974, 19.071], [1.972, 5.96, 20.448], [0.003, 5.993, 21.836], [7.982, 3.995, 23.153], [1.983, 3.984, 24.525], [1.964, 6.025, 25.869], [0.019, 5.991, 27.235], [3.991, 7.967, 17.65], [5.996, 7.89, 18.957], [6.013, 1.965, 20.42], [3.882, 2.001, 21.879], [3.949, 0.003, 23.21], [6.01, 0.033, 24.497], [6.024, 2.027, 25.868], [3.996, 1.996, 27.209], [3.942, 4.01, 17.653], [5.997, 4.089, 18.971], [6.019, 6.024, 20.439], [3.994, 5.993, 21.851], [4.006, 3.994, 23.212], [6.009, 3.962, 24.497], [6.023, 5.961, 25.87], [3.972, 5.99, 27.239], [7.974, 7.986, 28.573], [1.976, 0.034, 30.031], [1.961, 2.024, 31.415], [0.121, 2.003, 32.864], [0.051, 3.994, 28.574], [1.975, 3.965, 30.04], [1.963, 5.968, 31.393], [0.007, 5.996, 32.79], [4.008, 7.986, 28.638], [6.01, 7.911, 29.942], [6.024, 1.977, 31.419], [3.874, 2.003, 32.845], [3.942, 3.994, 28.639], [6.01, 4.074, 29.934], [6.03, 6.018, 31.391], [3.992, 5.996, 32.778]]}, "run_times": ["r²SCAN+rVV10 relaxation of a strained layer in VASP, 2 runs (4 to 32 atoms): 76 to 1,513 s each on 16 vCPUs (AMD EPYC, Intel Xeon).", "r²SCAN and HSE06 levels of a strained layer in VASP, 2 runs (4 to 32 atoms): 237 to 1,877 s each on 16 vCPUs (AMD EPYC, Intel Xeon).", "r²SCAN levels of a strained layer, without and with spin–orbit coupling, in VASP, 2 runs (4 to 32 atoms): 44 to 627 s each on 16 vCPUs (AMD EPYC).", "r²SCAN relaxation of the superlattice in VASP (96 atoms): 1,689 s on 60 vCPUs (Intel Xeon)."]}